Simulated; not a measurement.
{"formula": "CoSb3", "space_group": "Im-3", "property": "band gap", "method": {"name": "HSE06, without phonons or spin–orbit coupling, but for the values that name the coupling", "program": "dft", "known_error": "In our tests on eight compounds of Cr, Fe, Co or Ni without moments, HSE06's gap was always wider than the measured one, by 0.5 to 2.3 eV, about as much as it lay above plain r²SCAN's."}, "notes": ["If this gap lies between the filled and the empty d levels of Co, HSE06 may overstate it, since in pyrite it sets such levels over 1 eV farther apart than GW does (Zhang and Jiang, 2021, Front. Chem. 9, 747972).", "The change that spin–orbit coupling makes to the gap is from HSE06 made self-consistent with it."], "structure": {"cell": {"a": 9.056}, "sites": [["Co", "8c", 0.25, 0.25, 0.25], ["Sb", "24g", 0, 0.1586, 0.334]], "relaxed_in": "r²SCAN", "starting_structure": "a measured one from the Crystallography Open Database"}, "values": {"band_gap_eV": 0.74, "gap_type": "indirect", "valence_top_at": "Γ", "conduction_bottom_at": "H", "least_direct_gap_eV": 0.79, "least_direct_gap_at": "Γ", "band_gap_with_spin_orbit_eV": 0.62, "least_direct_gap_with_spin_orbit_eV": 0.75}, "measured": ["Measured: band gap 0.23 eV (skutterudite).", "Measured: band gap 0.04 eV (from Shubnikov-de Haas data, p-type).", "Measured: band gap 0.03 eV (skutterudite, ultraviolet photoemission spectroscopy)."], "ground_state": {"method": "r²SCAN", "program": "dft", "energy_above_hull_meV_per_atom": 0, "band_gap_eV": 0.43, "band_gap_with_spin_orbit_eV": 0.4, "magnetic_order": "none"}, "run_times": {"this_property": ["HSE06 single point with band energies, 2 runs (16 atoms): 39 s (3×3×3 k-mesh, bands at 1 k-point) and 61 s (4×4×4 k-mesh, bands at 4 k-points) on 16 vCPUs.", "HSE06+SOC single point with band energies (16 atoms, 3×3×3 k-mesh, bands at 1 k-point): 3.8 min on 16 vCPUs (AMD EPYC).", "Together these used 88 vCPU-minutes."]}}